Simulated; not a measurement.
{"step": "CH3NC(CH3)NCH2* → CH3NC(CH3)NCH* + H*", "face": "Co(0001)", "about": "Part of a network of reactions for the thermal atomic layer deposition of Co on itself. The slab was cut from the crystal at rev-vdW-DF2's lattice (a = 2.478, c = 4.003 Å), and is 6.0 Å thick, with its lowest 50% of atoms held. It's a magnet in rev-vdW-DF2, with up to 1.7 μB on an atom, and the learned potentials that proposed its structures take no spin. In rev-vdW-DF2's tests of this slab with Cl, CO and an adatom, a finer k-mesh than the energies' moved an energy of adsorption by up to 0.02 eV (1.2%), a wider cell (where the site was the same) by 0.01 eV (0.7%), and more held layers by 0.02 eV (0.9%), where the percentages are of those energies' mean size. r²SCAN+rVV10 makes the clean slab a stronger magnet than rev-vdW-DF2 does (1.80 μB an atom against 1.67), and can stand apart on it: counted from CH₄ and H₂, it puts a C atom 0.67 eV higher, against at most 0.13 on the pure metals without spin.", "method": "Plane-wave PAW DFT in our DFT code. rev-vdW-DF2 made the structures and vibrations, from starts that learned potentials proposed, and r²SCAN+rVV10, optB88-vdW and RPBE are single points on those structures. optB88-vdW is close kin to rev-vdW-DF2, so their agreement shows little, and RPBE has no dispersion, so it binds large fragments too weakly. A star marks what is adsorbed. Each fragment is alone in its cell on a clean face, where a film that grows is crowded and rough. Energies are electronic, with no zero-point energy unless they say so. The slab is Co64, with its lowest 32 atoms held, in a cell of 0.85 nm² by 22.5 Å, with a dipole correction. Its k-mesh is 2×2 shifted for structures and 3×3 shifted for energies, which are extrapolated from a Gaussian smearing of 0.2 eV. Each energy had a search for lower electronic states. rev-vdW-DF2's also tested for a magnet, and the other methods have spin only where it found one. Wavenumbers are with the slab held still, so by the reduced mass the stretch of a bond to one of its atoms is too low, by up to about half where that atom is much the lighter. Reactants and products are each at their lowest found, and apart, from runs that aren't among those timed here. Free molecules and solids were relaxed in rev-vdW-DF2 too, in cells and meshes of their own, and each method has one cutoff for them and the slab. Atoms count as bonded within 1.22 times the sum of their covalent radii plus 0.1 Å, and hollows of different stacking aren't told apart.", "search": "The learned potential PET-MAD began 18 scans and 40 guesses with the bonds half made, and refined the lowest, which it also tried at 24 other places. Another learned potential climbed from 32 copies of the lowest tops. DFT tried 2 of the lowest paths, and a lower one may exist. Moves between sites and conformers are taken to be faster than the step. One calculator jumped between all these structures, which is the likely cause of any warning on its trajectory's energy.", "known_errors": ["Against 15 barriers of small molecules on Ru, Rh, Ir and NiAl, derived from measurements (three are those of functionals that match molecular beams, one of them RPBE), the mean absolute error was 0.41 eV (46% of the mean size) in rev-vdW-DF2, 0.50 (55%) in r²SCAN+rVV10, 0.35 (39%) in optB88-vdW and 0.16 (18%) in RPBE. On average rev-vdW-DF2 put the 7 from the gas 0.56 eV (77%) too low, the 5 splittings on the surface 0.29 eV (31%) too low and the 3 recombinations 0.28 eV (22%) too high. In rev-vdW-DF2, 29 differences between them of over 0.2 eV (0.87 on average) were 58% off, and 86% had the right sign. So rev-vdW-DF2 missed our pass mark (0.2 eV and 25%, with differences under 50% off and 85% right in sign). RPBE met it. Trends between faces are barely tested. No measured case had a halogen, a precursor or a large ligand, or was on Mo or a silicide.", "A random 162 steps were searched again on PET-MAD alone, about three times as hard and from another seed. In rev-vdW-DF2 its top was over 0.1 eV lower (about 14% of a typical barrier) in 24, and that much higher in 11. Only 10 of the lower ones were converged saddles that lead to the products, and those were at most 0.5 eV lower.", "As a test of the program alone, VASP made r²SCAN+rVV10 single points on the same structures for 1099 steps of smaller fragments without spin. Its barriers differed from our DFT code's by a mean 0.004 eV (0.6% of their mean size), and by at most 0.03."], "outcome": "The top is a saddle that was converged on DFT's forces, with a negative curvature along its mode. DFT relaxations from its two sides gave the structures before and after it. Those could stop at 0.05 eV/Å, so either may be a shelf and no true minimum.", "top_above_the_reactants_eV": {"rev-vdW-DF2": 0.3, "r²SCAN+rVV10": 0.26, "optB88-vdW": 0.42, "RPBE": 0.43, "range": "0.17 eV, 48% of their mean size (0.16 eV without RPBE)"}, "top_above_the_free_molecule_eV": {"rev-vdW-DF2": -2.21, "r²SCAN+rVV10": -2.37, "optB88-vdW": -2.08, "RPBE": -0.45, "range": "1.92 eV, 108% of their mean size (0.29 eV without RPBE)", "signs": "agree"}, "reaction_energy_eV": {"rev-vdW-DF2": -0.24, "r²SCAN+rVV10": -0.26, "optB88-vdW": -0.15, "RPBE": -0.13, "range": "0.13 eV, 67% of their mean size (0.11 eV without RPBE)", "signs": "agree"}, "rates": {"about": "By transition-state theory, at kT/h over the highest in free energy of the top and the two sides, with no tunnelling, diffusion or count of equivalent paths. Where two fragments meet, a constant is per site, and is to be multiplied by both coverages. The adsorbate's atoms vibrate harmonically on a rigid slab, with imaginary modes and those under 50 cm⁻¹ raised to that, which understates the entropy of what is loosely bound.", "°C": [200, 300, 400], "forward": {"rev-vdW-DF2_zero_point_change_to_the_top_eV": -0.14, "rev-vdW-DF2_prefactor_over_the_top_at_300_°C_per_s": "8.7e+12", "log10_rate_constant_per_s": {"rev-vdW-DF2": [11.1, 11.5, 11.8], "r²SCAN+rVV10": [11.6, 11.9, 12.1], "optB88-vdW": [9.9, 10.5, 10.9], "RPBE": [9.8, 10.4, 10.8], "range": [1.8, 1.5, 1.3], "range_without_RPBE": [1.7, 1.4, 1.2]}}, "backward": {"rev-vdW-DF2_zero_point_change_to_the_top_eV": -0.02, "rev-vdW-DF2_prefactor_over_the_top_at_300_°C_per_s": "1.4e+13", "log10_rate_constant_per_s": {"rev-vdW-DF2": [7.5, 8.5, 9.2], "r²SCAN+rVV10": [7.7, 8.7, 9.4], "optB88-vdW": [7.3, 8.4, 9.1], "RPBE": [7.3, 8.3, 9.1], "range": [0.4, 0.4, 0.3], "range_without_RPBE": [0.4, 0.3, 0.3]}}, "from_the_gas": {"about": "Of an ideal gas that is trapped at every collision, and then either leaves or takes this step, on 15 sites a nm².", "collisions_per_site_and_s_at_10_Pa": [8800.0, 8000.0, 7400.0], "log10_chance_per_collision": {"rev-vdW-DF2": [0.0, 0.0, 0.0], "r²SCAN+rVV10": [0.0, 0.0, 0.0], "optB88-vdW": [0.0, 0.0, 0.0], "RPBE": [-0.4, -1.0, -1.6], "range": [0.4, 1.0, 1.6], "range_without_RPBE": [0.0, 0.0, 0.0]}}}, "in_rev-vdW-DF2": {"apart": {"CH3NC(CH3)NCH2*": "C to 1 Co; N to 2 Co; N to 1 Co", "CH3NC(CH3)NCH*": "C to 2 Co; N to 2 Co; N to 1 Co", "H*": "H to 3 Co"}, "along_the_path": {"before": {"eV_against_the_top_on_the_structures_mesh": -0.26, "parting_C1–H2_Å": 1.15, "bonded": "C to 2 Co; H to 1 Co; N to 2 Co; N to 1 Co"}, "top": {"eV_against_the_top_on_the_structures_mesh": 0.0, "parting_C1–H2_Å": 1.58, "bonded": "C to 2 Co; H to 1 Co; N to 2 Co; N to 1 Co"}, "after": {"eV_against_the_top_on_the_structures_mesh": -0.47, "parting_C1–H2_Å": 2.6, "bonded": "C to 2 Co; H to 3 Co; N to 2 Co; N to 1 Co"}}, "at_the_top": {"bonds_to_the_slab_Å": {"C1–Co(s)": [1.89, 2.06], "H2–Co(s)": [1.54], "N4–Co(s)": [1.99, 2.02], "N10–Co(s)": [2.0]}, "own_bonds_Å": {"C1–N4": 1.38, "N4–C5": 1.39, "C5–C6": 1.5, "C5–N10": 1.3, "N10–C11": 1.45}, "bader_charge_e": -0.68, "bader_charges_e": {"C1": 0.14, "N4": -1.16, "C5": 1.0, "C6": 0.02, "N10": -1.13, "C11": 0.33}, "work_function_eV": {"clean": 5.21, "with_it": 3.52}, "d_band_centre_of_the_bonded_atoms_when_clean_eV": -1.39, "moment_of_the_cell_μB": {"clean": 106.89, "with_it": 105.04}, "largest_move_of_a_slab_atom_Å": 0.16, "wavenumbers_cm-1": "835i 57 61 84 102 131 194 210 262 281 327 345 485 525 556 576 655 796 865 948 998 1055 1081 1118 1188 1204 1294 1350 1381 1413 1421 1434 1445 1560 1783 2911 2952 2959 2975 2999 3004 3050", "structure_Å": "C1 0.00 0.00 1.57; H2 1.55 0.29 1.51; H3 -0.07 -0.69 2.43; N4 -0.72 1.18 1.61; C5 -1.63 1.58 2.58; C6 -1.37 1.25 4.02; H7 -1.30 2.17 4.62; H8 -0.43 0.70 4.12; H9 -2.18 0.64 4.44; N10 -2.64 2.26 2.12; C11 -3.64 2.83 3.01; H12 -3.81 3.88 2.73; H13 -3.35 2.79 4.07; H14 -4.60 2.30 2.87; Co(s) -1.40 0.07 0.06; Co(s) 1.13 0.03 0.06; Co(s) -0.19 2.27 0.03; Co(s) -2.74 2.29 0.13"}}, "notes": ["No barrier was sought between the gas and its adsorbed state."], "run_times": ["a search for a fragment's poses with the learned potential PET-MAD (78 atoms): 495 s on 16 vCPUs (AMD EPYC).", "a search for a step's saddles with the learned potential PET-MAD (78 atoms): 362 s on 16 vCPUs (AMD EPYC).", "rev-vdW-DF2 search for a saddle and its ends in our DFT code, with the learned potential PET-MAD choosing the steps (78 atoms): 1,120 s on 16 vCPUs (Intel Xeon).", "rev-vdW-DF2 relaxation of a slab in our DFT code (64 atoms): 82 s on 16 vCPUs (Intel Xeon).", "rev-vdW-DF2 single point on a slab in our DFT code, with a search for lower electronic states, 3 runs (64 to 78 atoms): 126 to 294 s each on 16 vCPUs (AMD EPYC, Intel Xeon).", "r²SCAN+rVV10 single point on a slab in our DFT code, with a search for lower electronic states, 2 runs (64 to 78 atoms): 241 to 271 s each on 16 vCPUs (AMD EPYC).", "optB88-vdW single point on a slab in our DFT code, with a search for lower electronic states, 2 runs (64 to 78 atoms): 277 to 769 s each on 16 vCPUs (Intel Xeon).", "RPBE single point on a slab in our DFT code, with a search for lower electronic states, 2 runs (64 to 78 atoms): 124 to 158 s each on 16 vCPUs (AMD EPYC, Intel Xeon).", "searches for saddles and their ends with a learned potential, and not DFT (78 atoms): 16 s on one shared H100.", "rev-vdW-DF2 force constants of an adsorbate by finite differences in our DFT code, 3 runs (78 atoms): 554 to 888 s each on 16 vCPUs (AMD EPYC, Intel Xeon)."]}